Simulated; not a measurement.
{"material": "amorphous La₇₃Si₂₇ oxide", "family": "amorphous high-κ oxides", "design": {"base": "La", "second": "Si", "second_percent": 27, "third": null, "third_percent": 0, "fourth": null, "fourth_percent": 0, "nitrogen": 0}, "nominal_atomic_percent": {"La": 27.7, "O": 62.05, "Si": 10.25}, "method": "One cell of this glass, which learned potentials quenched from the melt and DFT then relaxed. One cell's values scatter about the glass's. Springs kept the hot anions from pairing. So fast a quench leaves more disorder than a real glass has, and the composition may really crystallise or unmix. VASP then calculated the cells in r²SCAN+rVV10 at one k-point, without spin. A cell counts as relaxed if no force is over 0.15 eV/Å. A learned potential proposes how the ions follow a strain or a field, and directions in which it slides are pinned. That can leave one cell's modulus a fifth too high. The moduli are Voigt's averages, an upper bound. Neighbours are counted within 1.32 times the cation's usual distance to its three nearest anions, and their means are over the cations. The mean bond length averages each kind of bond's median. The formation energy is from the elements' crystals and molecules, whose runs had their own cutoff and k-meshes, with no correction. The electrons' responses are plain r²SCAN's. The spectrum is of independent electrons on a finer mesh, with the empty bands raised by HSE06's shift. Tauc's line is fitted where α is 30,000 to 200,000 per cm, and no gap is given where it ends well below the cells' lowest transitions. The index is at 633 nm, from ε∞ in a finite field, with that spectrum's dispersion.", "check_against_measurements": {"summary": "Against measurements on dense films and bulk glasses of oxides and oxynitrides, this method's mean error, and its root-mean-square error in a change, were: density 1% low and 5% (45 cases); Young's modulus 18% low and 21% (29 cases); index 1% high and 3% (34 cases); dielectric constant κ 3% low and 37% (76 cases); Tauc gap 13% low and 23% (31 cases, and 1 with no value). Over amorphous materials of all sorts, they were 1% high and 2% for 50 bond lengths, and 1% high and 13% for 53 coordination numbers. No formation energy or thermal conductivity was compared.", "properties": {"density": {"bar": "met", "least_change_taken_as_resolved": "12%"}, "Young's modulus": {"bar": "missed, with an error in a change of 21% (23% among films), against a bar of 11% and 64% for predicting no change", "least_change_taken_as_resolved": "26%"}, "refractive index": {"bar": "missed, with an error in a change of 4.1% among films, against a bar of 3.5% and 19% for predicting no change", "least_change_taken_as_resolved": "7%"}, "dielectric constant κ": {"bar": "missed, with an error in a change of 37% (45% among films), against a bar of 15% and 90% for predicting no change", "least_change_taken_as_resolved": "57%"}, "Tauc gap": {"bar": "missed, with an error in a change of 23%, against a bar of 9% and 39% for predicting no change", "least_change_taken_as_resolved": "26%"}, "mean bond length": {"bar": "missed, with an error in a change of 2.7% among films, against a bar of 2% and 22% for predicting no change", "least_change_taken_as_resolved": "4%"}, "mean coordination number": {"bar": "missed, with an error in a change of 13% (15% among films), against a bar of 10% and 69% for predicting no change", "least_change_taken_as_resolved": "17%"}}}, "known_limit": "In the comparison with measurements, five of nine films with much La or Zr had a calculated κ of 1.6 to 1.8 times the measured one, though two of LaLuO₃ had a third too little. So a rise in κ that comes from adding either may not be real.", "atoms_in_the_cell": {"La": 28, "O": 62, "Si": 10}, "density_g_per_cm3": 5.55, "youngs_modulus_gpa": 74.608, "mean_coordination": 6.289, "mean_bond_length_angstrom": 2.356, "formation_energy_ev_per_atom": -3.588, "static_dielectric_constant": 21.203, "refractive_index": 1.947, "tauc_gap_ev": 5.547, "bulk_modulus_gpa": 81.712, "shear_modulus_gpa": 27.677, "electronic_dielectric_constant": 3.695, "hse06_gap_between_levels_at_gamma_ev": 5.158, "failures": [], "structure_from_the_learned_potential": {"cubic_cell_side_angstrom": 11.585, "positions_angstrom": {"La": [[6.993, 8.137, 3.338], [4.975, 2.739, 2.864], [5.528, 2.325, 6.684], [9.94, 9.897, 1.382], [1.593, 8.624, 2.047], [3.491, 9.195, 9.78], [2.545, 0.563, 0.821], [8.893, 4.185, 9.263], [6.343, 9.004, 6.893], [0.905, 4.102, 2.693], [0.618, 0.228, 3.829], [0.027, 11.578, 7.936], [5.226, 2.437, 10.705], [6.122, 10.775, 0.432], [11.062, 1.753, 11.217], [11.193, 6.104, 11.194], [4.428, 10.942, 3.788], [7.547, 5.528, 5.722], [9.939, 9.262, 5.571], [3.552, 5.343, 0.377], [1.754, 3.515, 8.968], [7.771, 4.792, 1.496], [10.76, 3.182, 5.902], [7.388, 7.603, 10.485], [8.383, 10.97, 9.4], [2.346, 9.311, 6.2], [4.252, 5.943, 4.458], [8.036, 0.363, 3.979]], "O": [[10.234, 5.408, 2.264], [2.261, 5.993, 9.681], [3.148, 3.372, 10.865], [5.445, 4.15, 5.382], [4.533, 9.939, 5.87], [11.434, 8.494, 11.477], [0.632, 2.244, 7.293], [6.639, 5.669, 3.299], [2.765, 11.012, 8.055], [9.437, 1.027, 5.995], [6.743, 10.519, 2.596], [5.385, 6.106, 10.294], [8.829, 7.582, 6.94], [7.18, 0.627, 7.53], [6.032, 7.257, 5.427], [2.941, 1.083, 3.175], [3.423, 7.736, 7.88], [8.79, 7.543, 1.767], [9.949, 10.687, 3.647], [9.378, 0.661, 1.171], [3.43, 7.777, 0.3], [4.06, 0.08, 10.253], [8.558, 5.643, 11.022], [7.656, 9.75, 5.128], [5.777, 1.22, 4.625], [2.291, 9.894, 3.929], [1.877, 10.056, 11.227], [0.594, 10.743, 1.802], [0.907, 2.269, 1.161], [4.251, 5.22, 8.072], [4.835, 1.141, 1.145], [3.773, 1.944, 8.396], [2.061, 7.137, 5.08], [8.232, 9.674, 11.291], [10.193, 6.651, 9.077], [6.01, 8.247, 0.831], [7.303, 1.1, 11.205], [7.517, 2.252, 2.178], [3.337, 4.488, 2.839], [10.94, 10.904, 10.461], [1.316, 5.85, 1.075], [0.488, 5.003, 5.007], [7.978, 3.03, 6.79], [9.085, 6.946, 4.261], [11.423, 7.134, 6.605], [1.904, 5.566, 7.157], [9.637, 10.265, 7.754], [5.607, 3.977, 0.844], [6.85, 6.191, 8.141], [0.39, 10.592, 5.925], [6.271, 3.825, 9.022], [6.168, 9.405, 9.348], [4.365, 7.745, 2.822], [8.974, 3.005, 0.087], [4.053, 9.956, 1.442], [11.376, 2.426, 3.923], [11.114, 7.954, 2.899], [0.928, 9.269, 9.003], [1.646, 1.132, 9.774], [9.393, 1.642, 8.608], [9.722, 5.124, 7.065], [11.231, 3.888, 10.053]], "Si": [[9.884, 6.895, 2.837], [1.027, 6.211, 5.89], [4.491, 8.377, 1.349], [10.046, 6.676, 7.485], [3.067, 0.64, 9.065], [8.237, 1.743, 0.812], [5.693, 5.351, 8.899], [0.458, 9.664, 10.49], [2.961, 6.245, 8.254], [8.497, 1.53, 7.217]]}}, "structure_relaxed_by_dft": {"cubic_cell_side_angstrom": 11.559, "positions_angstrom": {"La": [[6.974, 8.113, 3.331], [4.963, 2.746, 2.868], [5.504, 2.314, 6.681], [9.928, 9.864, 1.364], [1.606, 8.575, 2.069], [3.509, 9.154, 9.76], [2.545, 0.561, 0.808], [8.875, 4.17, 9.237], [6.337, 8.99, 6.883], [0.891, 4.087, 2.695], [0.616, 0.238, 3.807], [0.037, 0.004, 7.913], [5.214, 2.431, 10.688], [6.121, 10.744, 0.425], [11.038, 1.749, 11.174], [11.185, 6.099, 11.169], [4.422, 10.925, 3.767], [7.523, 5.511, 5.714], [9.923, 9.238, 5.547], [3.543, 5.33, 0.389], [1.775, 3.498, 8.941], [7.763, 4.79, 1.495], [10.727, 3.177, 5.9], [7.376, 7.572, 10.43], [8.375, 10.94, 9.378], [2.345, 9.289, 6.192], [4.229, 5.942, 4.468], [8.025, 0.362, 3.966]], "O": [[10.212, 5.389, 2.271], [2.239, 5.984, 9.677], [3.135, 3.351, 10.867], [5.411, 4.145, 5.39], [4.523, 9.923, 5.848], [11.421, 8.473, 11.453], [0.643, 2.249, 7.278], [6.635, 5.63, 3.302], [2.751, 10.984, 8.03], [9.419, 1.024, 5.978], [6.744, 10.489, 2.583], [5.356, 6.102, 10.267], [8.78, 7.588, 6.943], [7.151, 0.645, 7.526], [6.005, 7.242, 5.413], [2.939, 1.106, 3.196], [3.431, 7.707, 7.861], [8.775, 7.535, 1.78], [9.922, 10.656, 3.621], [9.355, 0.646, 1.145], [3.424, 7.756, 0.276], [4.07, 0.078, 10.237], [8.531, 5.632, 10.996], [7.64, 9.734, 5.109], [5.777, 1.228, 4.615], [2.296, 9.881, 3.919], [1.887, 10.049, 11.169], [0.607, 10.713, 1.786], [0.898, 2.257, 1.163], [4.217, 5.173, 8.068], [4.834, 1.128, 1.16], [3.771, 1.944, 8.382], [2.051, 7.125, 5.064], [8.219, 9.642, 11.26], [10.147, 6.667, 9.076], [6.015, 8.202, 0.829], [7.282, 1.104, 11.159], [7.508, 2.251, 2.17], [3.323, 4.496, 2.842], [10.916, 10.875, 10.408], [1.318, 5.88, 1.118], [0.465, 4.993, 4.99], [7.979, 3.043, 6.767], [9.063, 6.928, 4.279], [11.382, 7.138, 6.585], [1.879, 5.555, 7.144], [9.608, 10.259, 7.719], [5.597, 3.984, 0.832], [6.827, 6.166, 8.112], [0.39, 10.574, 5.906], [6.263, 3.801, 9.01], [6.125, 9.383, 9.334], [4.343, 7.717, 2.81], [8.958, 3.007, 0.063], [4.05, 9.928, 1.426], [11.306, 2.424, 3.915], [11.098, 7.94, 2.927], [0.928, 9.216, 8.957], [1.645, 1.125, 9.762], [9.387, 1.646, 8.594], [9.704, 5.126, 7.056], [11.214, 3.881, 10.022]], "Si": [[9.867, 6.878, 2.853], [1.007, 6.204, 5.874], [4.49, 8.346, 1.33], [10.007, 6.686, 7.482], [3.068, 0.628, 9.048], [8.222, 1.745, 0.794], [5.67, 5.326, 8.879], [0.467, 9.631, 10.444], [2.94, 6.224, 8.247], [8.48, 1.532, 7.205]]}}, "run_times": ["melt and quench on the learned potential PET-MAD-S 1.6 (with VASP's single points, to correct its pressure), 6 runs (100 to 103 atoms): 4,546 to 11,213 s each on 4 vCPUs (AMD EPYC, Intel Xeon).", "r²SCAN+rVV10 relaxation in VASP, 6 runs (100 to 103 atoms): 468 to 1,331 s each on 16 vCPUs (Intel Xeon).", "r²SCAN response to a field in VASP, 4 runs (100 to 103 atoms): 2,333 to 3,627 s each on 16 vCPUs (AMD EPYC, Intel Xeon).", "r²SCAN+rVV10 force constants in VASP, 4 runs (100 to 103 atoms): 811 to 2,081 s each on 16 vCPUs (AMD EPYC, Intel Xeon).", "r²SCAN+rVV10 elastic constants in VASP, 6 runs (100 to 103 atoms): 1,535 to 3,211 s each on 16 vCPUs (AMD EPYC, Intel Xeon).", "HSE06 levels in VASP, 4 runs (100 to 103 atoms): 346 to 565 s each on 16 vCPUs (AMD EPYC, Intel Xeon).", "r²SCAN optical spectrum in VASP, 4 runs (100 to 103 atoms): 1,201 to 2,173 s each on 16 vCPUs (AMD EPYC, Intel Xeon)."]}